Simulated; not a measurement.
{"formula": "La2Ir3PtSb4", "space_group": "P-4m2", "property": "Mössbauer parameters", "of": {"nucleus": "193Ir"}, "method": {"name": "r²SCAN", "program": "dft", "known_error": "These runs use's own PAW data, which differ from the ground state's."}, "notes": ["Spin–orbit coupling is left out, which can move the gradients at and beside Ir, Pt and Sb. In our tests it moved some heavy elements' by next to nothing, and Bi's in Bi₂Se₃ by over half."], "structure": {"cell": {"a": 4.644, "c": 10.286}, "sites": [["La", "2g", 0, 0.5, 0.2467], ["Ir", "1a", 0, 0, 0], ["Ir", "2g", 0, 0.5, 0.6177], ["Pt", "1b", 0.5, 0.5, 0], ["Sb", "1c", 0.5, 0.5, 0.5], ["Sb", "1d", 0, 0, 0.5], ["Sb", "2g", 0, 0.5, 0.8696]], "relaxed_in": "r²SCAN", "starting_structure": "a calculated one from the Alexandria database"}, "values": {"sites": {"Ir1": {"isomer_shift_mm_per_s": -1.03, "quadrupole_splitting_mm_per_s": -1.68, "Vzz_1e21_V_per_m2": -10.9, "asymmetry": 0, "Vzz_axis": "along c"}, "Ir2": {"isomer_shift_mm_per_s": -0.04, "quadrupole_splitting_mm_per_s": -0.9, "Vzz_1e21_V_per_m2": -5.83, "asymmetry": 0.19, "Vzz_axis": "along c (towards a neighbouring Sb)"}}, "mean_isomer_shift_mm_per_s": -0.37}, "ground_state": {"method": "r²SCAN", "program": "dft", "energy_above_hull_meV_per_atom": 42, "magnetic_order": "none"}, "notes_on_the_results": {"notes": ["The parameters are for atoms at rest. Velocities are for the γ ray of 73 keV. The splitting has the sign of eQVzz, for the ground level's tabulated quadrupole moment Q of +751 mb (Stone, IAEA, INDC(NDS)-0833, 2021). A site's number counts its element's sites in the structure's order.", "By Löwdin's projections in the DFT code, Ir1's d orbitals hold 8.28 electrons, and dxy + dx²−y² − (dxz + dyz)/2 − dz² is −0.04, with z along the axis of Vzz; Ir2's d orbitals hold 8.24 electrons, and dxy + dx²−y² − (dxz + dyz)/2 − dz² is −0.13, with z along the axis of Vzz. These counts move charge from anions to cations, so they compare only between sites with like neighbours, and to about 0.03 electron. A positive imbalance makes Vzz more positive, but uneven p orbitals, which aren't counted, often outweigh it.", "The isomer shift is against Ir metal, from the density at the nucleus by a straight line that is fitted to the measured shifts of 7 sites. So few sites make the known error itself unsure, and five of them are complex ions, which we calculated in salts of our own choice."]}, "run_times": {"this_property": ["r²SCAN single point with electric field gradients (10 atoms, 1,800 k-points): 5.6 min on 4 vCPUs (Intel Xeon).", "r²SCAN single point with electric field gradients on a coarser k-mesh as a check (10 atoms, 800 k-points): 1.9 min on 4 vCPUs (Intel Xeon).", "r²SCAN single point (10 atoms, 384 k-points): 31 s on 4 vCPUs (AMD EPYC).", "Together these used 32 vCPU-minutes."]}}